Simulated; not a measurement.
{"formula": "ZrNb2Ru3", "space_group": "Cmmm", "property": "magnetic ground state among collinear orders", "method": {"name": "r²SCAN", "program": "dft", "known_error": "On metals with no moment on V to Ni or in an f shell in our tests, it told rightly whether a magnet has a net moment or is an antiferromagnet in 4 of 7, gave moments to 7 of 18 that have no magnetic order, and made weak magnets' moments several times too large. Its competing phases and elements may have used any of our builds. Put on one zero, their energies agreed within 0.13 meV per atom in nine of ten, but about one magnetic run in fifty ended in another state."}, "notes": ["The moments are spins alone, and a site's is that within a sphere whose radius is about 0.4 of its atom's shortest bond.", "A label such as Ru1 counts that element's sites, in the structure's order.", "The polarisation is averaged over about 0.1 eV."], "caution": "Some of these results are doubtful; see the notes after them.", "structure": {"cell": {"a": 4.513, "b": 13.569, "c": 3.188}, "sites": [["Zr", "2a", 0, 0, 0], ["Nb", "4i", 0, 0.3295, 0], ["Ru", "2c", 0.5, 0, 0.5], ["Ru", "4j", 0, 0.1676, 0.5]], "relaxed_in": "r²SCAN", "starting_structure": "a calculated one from the Alexandria database"}, "values": {"magnetic_order": "ferromagnetic", "kind_of_order_is_decided_in_this_method": true, "net_moment_μB_per_formula_unit": 0.81, "magnetisation_T": 0.097, "site_moments_μB": {"Zr": -0.04, "Nb": 0.05, "Ru1": 0.15, "Ru2": 0.34}, "spin_polarisation_at_fermi_level_percent": 53, "list_of_orders": [{"order": "parallel spins", "energy_meV_per_magnetic_atom": 0}, {"order": "spins opposed in half of the Ru2–Ru2 pairs at 3.18 Å (0.2 μB on only 2/3 of the Ru)", "energy_meV_per_magnetic_atom": 11.2}, {"order": "spins opposed in 1/4 of the Ru2–Ru2 pairs at 3.18 Å (0.2 μB on only 2/3 of the Ru)", "energy_meV_per_magnetic_atom": 11.7}, {"order": "no moments", "energy_meV_per_magnetic_atom": 12.5}]}, "ground_state": {"method": "r²SCAN", "program": "dft", "energy_above_hull_meV_per_atom": 74}, "notes_on_the_results": {"notes": ["By their coarse meshes of k-points, the list's energies can be several meV off.", "DFT often gives a metal weak moments that the real one lacks, so this one's may not be real.", "This is the lowest state found from 13 collinear starts. The list's distances and energies, per magnetic atom, are from rougher runs with fewer k-points, on the structure relaxed from parallel spins. With the two compared states relaxed and with the full k-points, the best other state, which has no moments, lies 4.5 meV per magnetic atom higher. The atoms that count as magnetic here are 2/3 of the Ru.", "The ground state leaves out spin–orbit coupling, which is strong on Ru, and can change or remove the moments, and with them the order and any gap."]}}